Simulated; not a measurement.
{"formula": "Pd6CuSb2", "space_group": "C2/m", "property": "Mössbauer parameters", "of": {"nucleus": "121Sb"}, "method": {"name": "r²SCAN", "program": "dft", "known_error": "In our tests its isomer shifts missed 16 measured ones by 0.5 mm/s on average, and its quadrupole couplings missed 83 measured ones of various elements, three of them Sb's, by 10% in the median."}, "notes": ["The parameters are for atoms at rest. Velocities are for the γ ray of 37.13 keV. The coupling is eQVzz, for the ground level's tabulated quadrupole moment Q of −543 mb (Stone, IAEA, INDC(NDS)-0833, 2021).", "The isomer shift is against InSb, from the density at the nucleus by a straight line that is fitted to the measured shifts of 16 sites. In our tests that line put InSb itself at +0.47 mm/s, and not at zero. How well it ranks similar crystals hasn't been tested.", "Spin–orbit coupling is left out, which can move the gradients at and beside Sb. In our tests it moved some heavy elements' by next to nothing, and Bi's in Bi₂Se₃ by over half."], "structure": {"cell": {"a": 8.554, "b": 4.172, "c": 8.244, "beta": 103.92}, "sites": [["Pd", "4i", -0.0007, 0, 0.682], ["Pd", "4i", 0.3358, 0, 0.4362], ["Pd", "4i", 0.3489, 0, 0.087], ["Cu", "2a", 0, 0, 0], ["Sb", "4i", 0.3212, 0, 0.7577]], "relaxed_in": "r²SCAN", "starting_structure": "a calculated one from the Alexandria database"}, "values": {"sites": {"Sb": {"isomer_shift_mm_per_s": 1.83, "quadrupole_coupling_mm_per_s": -2.13, "Vzz_1e21_V_per_m2": 4.85, "asymmetry": 0.48, "Vzz_axis": "along b"}}}, "ground_state": {"method": "r²SCAN", "program": "dft", "energy_above_hull_meV_per_atom": 37, "magnetic_order": "none"}, "notes_on_the_results": {"notes": ["By Löwdin's projections, Sb's valence shell holds 1.54 s and 3.35 p electrons, of which the p orbital along the axis of Vzz holds 1.10 electrons, and the two across it 1.13 each on average. These counts move charge from anions to cations, so they compare only between sites with like neighbours, and to about 0.03 electron. In our tests an imbalance of under 0.2 electron followed the gradient poorly. In a few test crystals an s electron was worth about −19 mm/s of shift, and a p electron +1."]}, "run_times": {"this_property": ["r²SCAN single point with electric field gradients, 2 runs (9 atoms): 24 s (1,296 k-points) and 42 s (2,800 k-points) on 16 vCPUs (AMD EPYC).", "r²SCAN single point (9 atoms, 576 k-points): 19 s on 16 vCPUs (AMD EPYC).", "Together these used 23 vCPU-minutes."]}}